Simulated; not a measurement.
{"formula": "CaF2", "space_group": "P4_2/mnm", "property": "band gap", "method": {"name": "HSE06, without phonons or spin–orbit coupling, but for the values that name the coupling", "program": "dft"}, "values": {"band_gap_eV": 8.98, "gap_type": "direct", "valence_top_at": "Γ", "conduction_bottom_at": "Γ", "least_direct_gap_eV": 8.98, "band_gap_with_spin_orbit_eV": 8.98}, "measured": ["Measured on CaF2 (fluorite, Fm-3m): band gap 12.0 eV.", "Measured on CaF2 (Fm-3m): band gap 12.0 eV (approximate value).", "Measured on CaF2 (Fm-3m): optical gap 11.11 eV (single crystal, synchrotron normal-incidence reflectance).", "Measured on CaF2 (fluorite, Fm-3m): smallest direct gap 11.7 eV (single crystal, Γ15-Γ1 interband transition, above exciton peak, reflection spectra)."], "structure": {"cell": {"a": 5.165, "c": 3.561}, "sites": [["Ca", "2a", 0, 0, 0], ["F", "4f", 0.3075, 0.3075, 0]], "relaxed_in": "r²SCAN", "starting_structure": "a calculated one from the Open Quantum Materials Database"}, "ground_state": {"method": "r²SCAN", "program": "dft", "energy_above_hull_meV_per_atom": 83, "band_gap_eV": 7.6, "magnetic_order": "none"}, "notes_on_the_results": {"notes": ["Spin–orbit coupling doesn't change the gap in r²SCAN on this structure, and so is taken not to change HSE06's.", "The remaining notes are on the crystal's structure and ground state.", "The crystal's relaxation began in space group Pnnm with 6 atoms in the primitive cell, and ended within 0.03 Å of the higher symmetry of space group P4_2/mnm.", "The crystal lies 83 meV per atom above another structure of this formula, a measured one (COD 2300449) in space group Fm-3m."], "on_the_method": {"known_error": "In our tests on 19 halides to which it gave over 6 eV, HSE06 was 2 eV narrower than the measured gap on average."}}, "run_times": {"this_property": ["HSE06 single point with band energies (6 atoms, 54 k-points, bands at 6 k-points): 8 s on 16 vCPUs (AMD EPYC).", "r²SCAN+SOC single point with band energies (6 atoms, 120 k-points, with a search for the band edges over many further k-points): 11 s on 16 vCPUs (AMD EPYC).", "Together these used 5.1 vCPU-minutes.", "Of these, the runs added for a study of the band edges with spin–orbit coupling (methods run: r²SCAN+SOC) used 2.9 vCPU-minutes.", "A calculation may also rest on runs that weren't added for it."]}}